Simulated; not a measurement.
{"formula": "PrHBr2", "space_group": "R3m", "property": "relaxed structure and formation energy", "method": {"name": "r²SCAN+rVV10", "program": "our DFT code", "known_error": "On layered crystals in our tests, it missed measured formation enthalpies by 0.08 eV per atom and volumes by 1.9% on average. Its competing phases and elements may have used any of our builds. Put on one zero, their energies agreed within 0.13 meV per atom in nine of ten, but about one magnetic run in fifty ended in another state."}, "notes": ["A learned potential took the relaxation's first steps, and DFT finished it. No distortion of lower symmetry was looked for, except any that an order of spins or orbitals brings, so the crystal may be unstable against one.", "The hull is built from a list of measured and predicted phases of these elements, in the same method. Most of those were relaxed by a learned potential and then loosely by DFT, which in a few left the potential's cell as it was.", "The formation energy leaves out zero-point energy, which matters with so much hydrogen.", "A label such as Br1 counts that element's sites, in the structure's order.", "The formation energy is relative to double hcp Pr, H₂ molecules and solid Br₂.", "Pr is calculated as trivalent, with its 4f electrons held in the core, so their moment and levels are left out. Its PAW file is pslibrary's, regenerated with an added f projector that was set by agreement with VASP.", "Holding 4f in the core leaves false steps in formation energy from one lanthanide to the next. The energy above the hull mostly cancels these steps. A frozen 4f shell overstates the lanthanides' contraction. In our r²SCAN tests against measured cells, insulators' volumes were typically 2% too large with Pr or Nd and 1 to 2% too small with Dy to Tm, against 0.5% too large with Y, La or Lu.", "The gap in r²SCAN+rVV10 is usually too narrow, but the 4f levels that are left out, above all Pr's and Tb's, can really lie inside a wide gap, and make the real one narrower still."], "values": {"formation_energy_eV_per_atom": -1.762, "energy_above_hull_meV_per_atom": 0, "band_gap_eV": 4.07, "gap_is_direct": false, "least_direct_gap_eV": 4.08, "density_g_per_cm3": 5.1, "volume_Å3_per_atom": 24.58, "magnetic_order_without_4f_moments": "none", "dimensions_of_bonding": 2, "is_polar": true, "nearest_neighbours_Å": {"Pr–H": 2.32, "Pr–Br": 3.04}, "neighbours": {"Pr": "3 H at 2.32 Å and 6 Br at 3.04 Å", "H": "3 Pr at 2.32 Å", "Br1": "3 Pr at 3.04 Å", "Br2": "3 Pr at 3.04 Å"}, "lowest_mixture_of_other_formulas": [{"formula": "PrBr3", "space_group": "P6_3/m", "share_of_atoms": 0.5, "formation_energy_eV_per_atom": -2.19, "structure_is_from": "the Materials Project"}, {"formula": "PrH2Br", "space_group": "R-3m", "share_of_atoms": 0.5, "formation_energy_eV_per_atom": -1.233, "structure_is_by_analogy": true}], "energy_above_that_mixture_meV_per_atom": -50}, "structure": {"cell": {"a": 4.019, "c": 21.088}, "sites": [["Pr", "3a", 0, 0, 0], ["H", "3a", 0, 0, 0.3333], ["Br", "3a", 0, 0, 0.5738], ["Br", "3a", 0, 0, 0.7595]], "relaxed_in": "r²SCAN+rVV10", "before_relaxation": {"source": "a calculated one from the Alexandria database", "space_group": "R3m", "cell": {"a": 4.046, "c": 22.781}, "sites": [["Pr", "3a", 0, 0, 0], ["H", "3a", 0, 0, 0.3334], ["Br", "3a", 0, 0, 0.5807], ["Br", "3a", 0, 0, 0.7527]]}}, "notes_on_the_results": {"notes": ["Through its 3 H and 6 Br, Pr shares faces with 6 Pr.", "The strongest bonds, judged by their lengths, form layers, and the shortest contact between those is Br–Br at 3.88 Å.", "Another structure of this formula, one built by analogy with a form of LaHBr₂, in space group P6_3/mmc, is level with the crystal, and has nearly the same volume.", "No moments survive from a start with parallel spins.", "The band gap is indirect, from the zone-boundary point k = (0, 0, 1.5) to a point near k = (0.07, 0.1, 0.07). The least direct gap lies at the zone-boundary point k = (0, 0, 1.5). Here k is in the reciprocal axes of the conventional cell."]}, "run_times": {"relaxation_and_ground_state": ["The learned potential PET-OMat, first guess at the structure, which DFT may not use (4 atoms): 12 s on 4 vCPUs (AMD EPYC).", "Our DFT code, r²SCAN+rVV10 single point (4 atoms, 100 k-points, spin-polarised): 7 s on 4 vCPUs (Intel Xeon).", "Our DFT code, r²SCAN+rVV10 relaxation, 3 runs (4 atoms): from 8 s (108 k-points, 2 steps) to 13 s (100 k-points, 7 steps) on 4 vCPUs (Intel Xeon), summing to 31 s.", "Our DFT code, r²SCAN+rVV10 single point with band energies, 2 runs (4 atoms, 108 k-points): 7 s (bands at 20 k-points) and 10 s (bands at 68 k-points) on 4 vCPUs (Intel Xeon).", "Together these used 4.5 vCPU-minutes."]}}